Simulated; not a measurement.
{"formula": "MnW2Se2S4", "space_group": "Pc", "property": "band gap", "method": {"name": "HSE06, without phonons or spin–orbit coupling, but for the values that name the coupling", "program": "dft", "known_error": "In our tests on 44 magnetic insulators of 3d metals, HSE06 missed the measured gap, mostly an edge of absorption, by 0.7 eV on average, and was usually too wide."}, "notes": ["Whether the gap is direct is judged in the zone of the magnetic cell, which is twice as large as the crystal's primitive cell and folds its bands.", "HSE06 can hold up moments and open a false gap in a compound that is really a metal, as many with one d electron or a mixed valence are.", "That is with the moments along c, and is only an estimate, since a magnet's band edges may be other states in the two methods.", "The remaining notes are on the crystal's structure and ground state.", "r²SCAN+rVV10 can choose the wrong magnetic order, or give one to a crystal that really has none."], "caution": "The crystal's structure or ground state is in some doubt; see the notes after the results.", "structure": {"cell": {"a": 18.924, "b": 3.215, "c": 5.59, "beta": 95.69}, "sites": [["Mn", "2a", 0, 0.2362, 0], ["W", "2a", 0.3352, 0.2501, 0.4451], ["W", "2a", 0.6648, 0.2501, 0.2221], ["Se", "2a", 0.0825, 0.2597, 0.3613], ["Se", "2a", 0.9177, 0.2592, 0.306], ["S", "2a", 0.2531, 0.2498, 0.0844], ["S", "2a", 0.4173, 0.2499, 0.1395], ["S", "2a", 0.5827, 0.2499, 0.5277], ["S", "2a", 0.7469, 0.2498, 0.5828]], "relaxed_in": "r²SCAN+rVV10", "starting_structure": "a calculated one from the Alexandria database"}, "values": {"band_gap_eV": 0.46, "gap_type": "indirect", "least_direct_gap_eV": 0.68, "band_gap_with_spin_orbit_eV": 0.42}, "ground_state": {"method": "r²SCAN+rVV10", "program": "dft", "energy_above_hull_meV_per_atom": 76, "band_gap_eV": 0.27, "band_gap_with_spin_orbit_eV": 0.23, "magnetic_order": "antiferromagnetic"}, "notes_on_the_results": {"notes": ["The gap with spin–orbit coupling is HSE06's, less the 0.04 eV that the coupling takes from the gap in r²SCAN+rVV10 on this structure.", "The coupling changes the ground state's gap by at most a third, and on average narrows its direct gaps by under a third of the least one, so the bands are taken not to be inverted by it.", "The remaining notes are on the crystal's structure and ground state.", "The crystal's relaxation began in space group P3m1 with 9 atoms in the primitive cell, and didn't keep that symmetry.", "The ground state's band edges weren't searched for again with spin–orbit coupling, so its gap with that may be too wide.", "Calculated moments can open a gap as narrow as this crystal's in one that is really a metal, as r²SCAN's do in TaSe₂, though a real gap may also be wider."]}, "run_times": {"this_property": ["HSE06 single point with band energies (36 atoms, 20 k-points, bands at 6 k-points, spin-polarised): 3.9 min on 32 vCPUs (AMD EPYC).", "PBEsol+U single point, 4 runs (36 atoms, 9 k-points, spin-polarised): 29 to 39 s each on 4 vCPUs (AMD EPYC), summing to 2.3 min.", "PBEsol+U search for the lowest filling of the orbitals (36 atoms, 9 k-points, spin-polarised, light settings): 6.1 min on 4 vCPUs (AMD EPYC).", "HSE06 single point with band energies, 2 runs (36 atoms, 20 k-points, spin-polarised): 4.4 min (bands at 5 k-points) and 4.5 min (bands at 6 k-points) on 32 vCPUs (AMD EPYC).", "Together these used 7.4 vCPU-hours."]}}